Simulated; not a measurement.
{"formula": "HgZnS2", "space_group": "Pmn2_1", "property": "refractive index and optical absorption", "method": {"name": "r²SCAN by independent particles, moved to HSE06's gap, without excitons, local fields, phonons or spin–orbit coupling", "program": "dft", "known_error": "In our tests on 54 crystals with direct gaps over 1.2 eV, it missed the refractive index measured below the gap by 3% on average, while Abbe numbers were about a quarter too high, and absorption near the edge was often only half the measured."}, "notes": ["If p, d or f levels of Hg form a band edge, spin–orbit coupling mixes them, which can shrink the spread between polarisations.", "The onsets share the error of HSE06's gap. In our tests on 150 semiconductors to which it gave 1 to 4 eV, HSE06 missed the measured gap by 0.3 eV on average, and was up to about 1 eV too narrow in ionic ones."], "caution": "The crystal's structure or ground state is in some doubt; see the notes after the results.", "structure": {"cell": {"a": 3.959, "b": 8.032, "c": 5.66}, "sites": [["Hg", "2a", 0, 0.1402, 0], ["Zn", "2a", 0, 0.6165, 0.0062], ["S", "2a", 0, 0.3956, 0.7342], ["S", "2a", 0, 0.8606, 0.7869]], "relaxed_in": "r²SCAN", "starting_structure": "a calculated one from the Alexandria database"}, "values": {"refractive_index_at_long_wavelengths": 2.56, "electronic_permittivity": 6.55, "refractive_index_at_589_nm": 2.78, "refractive_index_at_589_nm_by_polarisation": {"along a": 2.7, "along b": 2.85, "along c": 2.79}, "birefringence_at_long_wavelengths": 0.087, "birefringence_at_589_nm": 0.147, "abbe_number": null, "onset_of_direct_absorption_at_1_per_μm_eV": 1.59, "onset_above_band_gap_eV": 0.1, "onset_of_direct_absorption_at_10_per_μm_eV": 2.72, "direct_absorption_at_589_nm_per_μm": 5.8, "efficiency_of_an_ideal_solar_cell_0.5_μm_thick_by_direct_absorption_percent": 29.0}, "ground_state": {"method": "r²SCAN", "program": "dft", "energy_above_hull_meV_per_atom": 31, "magnetic_order": "none"}, "notes_on_the_results": {"notes": ["Every transition is moved up by 0.61 eV, which makes the least direct gap 1.48 eV, as in HSE06. That is also its band gap.", "The transition across r²SCAN's least direct gap, at Γ, is allowed: its Kane energy 2|p|²/m is 2.13 eV, as a mean over polarisations (6.4 along a, 0.00 along b and 0.00 along c). Another strong transition lies only 0.11 eV higher, and isn't counted.", "Some polarisation reaches 1 per μm at 1.50 eV, and at 1.68 eV all of them do, a spread of 0.18 eV. By axis, it is first reached at 1.50 eV along a, 1.61 eV along b and 1.68 eV along c.", "Up to 8 eV, the mean ε₂, smoothed, has peaks of 5.7 at 4.3 eV and 11 at 6.9 eV.", "Light of 589 nm lies above the direct gap, so the index there is the real part of a complex one, which we haven't tested and which can change fast with the wavelength. The mean index doesn't rise from 656 nm to 486, where it is 2.80 and 2.78, so it has no Abbe number.", "Sunlight (AM1.5G) offers 29.6 mA/cm² above the band gap of 1.48 eV, of which a film 500 nm thick on a mirror, with no reflection at its front, absorbs 26.6. With only the radiative loss of a perfect absorber with that gap, a film's efficiency would be 29.0%.", "The remaining notes are on the crystal's structure and ground state.", "Without spin–orbit coupling, a narrow gap in r²SCAN of a compound of Sb, Te, Hg or Tl can be too wide as well as too narrow."]}, "run_times": {"this_property": ["HSE06 single point with band energies (8 atoms, 108 k-points, bands at 1 k-point): 37 s on 16 vCPUs (AMD EPYC).", "r²SCAN single point with independent-particle optics, 2 runs (8 atoms, 200 k-points): 22 s (1 k-point for the optics, 13 empty bands) and 4.1 min (35 empty bands) on 4 vCPUs (AMD EPYC).", "Together these used 28 vCPU-minutes."]}}